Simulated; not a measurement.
{"formula": "NbPd9In2", "space_group": "P4/mmm", "property": "plasma frequency and Fermi velocity", "method": {"name": "r²SCAN", "program": "The DFT code and BoltzTraP2 26.3.1", "known_error": "In our tests on 28 metals, its plasma frequencies missed the measured ones by 13% in the median and were mostly too high, most of all in the magnets Fe and FeSn, at 1.7 and 2.6 times the measured."}, "notes": ["BoltzTraP2 interpolated the bands from 702 irreducible k-points. The sums over the Fermi surface are at 300 K, without spin–orbit coupling. The plasma frequency is Drude's, unscreened. All electrons are taken to have one mean free path λ, which isn't calculated. Correlations that make electrons heavier are left out."], "structure": {"cell": {"a": 3.968, "c": 11.992}, "sites": [["Nb", "1a", 0, 0, 0], ["Pd", "1c", 0.5, 0.5, 0], ["Pd", "2e", 0, 0.5, 0.5], ["Pd", "2h", 0.5, 0.5, 0.3292], ["Pd", "4i", 0, 0.5, 0.1582], ["In", "2g", 0, 0, 0.335]], "relaxed_in": "r²SCAN", "starting_structure": "a calculated one from the Alexandria database"}, "values": {"plasma_frequency_eV": 3.0, "rms_fermi_velocity_1e5_m_per_s": 4.83, "resistivity_times_mean_free_path_1e-16_ohm_m2": 28.6, "lowest_plasma_frequency_eV": 2.15, "highest_plasma_frequency_eV": 3.35, "resistivity_times_mean_free_path_along_best_axis_1e-16_ohm_m2": 23.5, "resistivity_times_mean_free_path_along_worst_axis_1e-16_ohm_m2": 50.2}, "ground_state": {"method": "r²SCAN", "program": "dft", "energy_above_hull_meV_per_atom": 0, "magnetic_order": "none"}, "notes_on_the_results": {"notes": ["The plasma frequency is 3.35 eV in the ab plane and 2.15 along c, with a root mean square of 3.00. On their own k-mesh, these sums have 0.23 states per eV and atom at the Fermi level.", "The resistivity times λ is 23.5 × 10⁻¹⁶ Ω m² in the ab plane and 50.2 along c, with a harmonic mean of 28.6."]}, "run_times": {"this_property": ["r²SCAN single point with band energies (12 atoms, 256 k-points, bands at 56 k-points): 31 s on 4 vCPUs (AMD EPYC).", "r²SCAN single point with band energies, 6 runs (12 atoms, 256 k-points): from 13 s (bands at 126 k-points) to 27 s (bands at 320 k-points) on 16 vCPUs (AMD EPYC), summing to 2.1 min.", "BoltzTraP2, band interpolation and Boltzmann transport, 4 runs (12 atoms, 8 bands): from 4 s (56 irreducible k-points) to 7 s (702 irreducible k-points) on 4 vCPUs (AMD EPYC), summing to 20 s.", "Together these used 37 vCPU-minutes."]}}